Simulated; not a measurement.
{"property": "hyperfine couplings of a paramagnetic defect, as ESR and ENDOR would see them", "host": "zinc-blende GaAs", "formula": "GaAs", "defect": "Cu on a site of Ga next to Te on a site of As", "symbol": "Cu_Ga–Te_As", "charge": 0, "spin_S": "1/2", "method": "HSE06 in the plane-wave PAW program VASP 6.6.1 (a patched build), in a supercell at a fixed spin. The starting structure and the spin came from an earlier search over sites, shapes and spins, in r²SCAN and HSE06 in our DFT code.", "no_result": "Its calculation didn't finish. So it has no couplings here, which says nothing of the real defect's.", "run_times": ["an HSE06 relaxation and hyperfine couplings in VASP, with no result as it passed its time limit: 60,004 s on 32 vCPUs (AMD EPYC)."]}